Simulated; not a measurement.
{"formula": "SrCu2O3", "space_group": "Cmmm", "property": "surface energy and band edges", "of": {"face": "(1 0 1)", "termination": "SrCu2O3, with SrCu2O3 at 1.31 Å beneath it as cut"}, "method": {"name": "r²SCAN on a slab, with HSE06 for the band edges that are marked so", "program": "dft", "known_error": "Magnets with a gap are untested, and on ten faces of other crystals ionisation energies were on average 0.8 eV too low in r²SCAN and 0.4 eV off in HSE06, and up to 1.7 and 1.1 too low."}, "notes": ["Those differ slightly, which adds to the error of any difference between the runs, and can by itself fail a check.", "The slab was started in the crystal's magnetic order, and no other was tried at the face.", "The band edges are the crystal's own, and leave out the face's states in the gap.", "The moments are sizes, for each element's outermost atoms, however deep those lie. Each is within a sphere whose radius is about 0.4 of its atom's shortest bond, so a change in that bond at the face changes the value by that alone.", "The cut breaks 13.2 Sr–O (2.63 Å) and 6.6 Cu–O (1.96 Å) bonds per nm², for the two new faces together.", "The slab's atoms weren't shaken in DFT, so any distortion that orders the orbitals at the face may have been missed. In our tests with a U on six faces whose ions have a choice of orbitals, shaking lowered two surface energies, by 12 and 23%.", "The slab is bare and stoichiometric. A learned potential (PET-OMat) chose its cut and starting positions, from which r²SCAN relaxed it, with its middle held. A reconstruction may have been missed.", "The remaining notes are on the crystal's structure and ground state.", "The measured crystal that matches it was made under high pressure, and may be only metastable at normal pressure.", "r²SCAN can choose the wrong magnetic order, or give one to a crystal that really has none."], "caution": "Some of these results are doubtful; see the notes after them.", "structure": {"cell": {"a": 3.92, "b": 11.526, "c": 3.504}, "sites": [["Sr", "2a", 0, 0, 0], ["Cu", "4j", 0, 0.3347, 0.5], ["O", "2c", 0.5, 0, 0.5], ["O", "4j", 0, 0.1703, 0.5]], "relaxed_in": "r²SCAN", "starting_structure": "a measured one from the Crystallography Open Database", "slab": {"atoms": 144, "thickness_A": 15.7, "surface_cell": {"a": 5.26, "b": 23.05, "gamma": 90.0}}}, "values": {"surface_energy_J_per_m2": 0.93, "ionisation_energy_eV": 4.37, "electron_affinity_eV": 3.35, "ionisation_energy_hse06_eV": 4.76, "electron_affinity_hse06_eV": 1.81, "gap_at_face_eV": 0.55, "empty_surface_states_below_conduction_bottom_eV": 0.48, "tensile_surface_stress_averaged_over_directions_N_per_m": 1.0, "outer_atoms_move_out_from_slab_middle_A": {"O": {"least": -0.24, "greatest": 0.0}, "Cu": -0.2, "Sr": -0.06}, "moment_within_spheres_of_topmost_atoms_μB": {"Cu": 0.31}, "their_moment_within_spheres_in_the_crystal_μB": {"Cu": 0.51}}, "ground_state": {"method": "r²SCAN", "program": "dft", "energy_above_hull_meV_per_atom": 8, "magnetic_order": "antiferromagnetic"}, "notes_on_the_results": {"notes": ["HSE06 changes the step in potential across the face by 0.6 eV, far more than usual, so its band edges are less sure.", "Another cut of this face, which the learned potential puts about as low or lower, wasn't calculated to the end or failed a check.", "The remaining notes are on the crystal's structure and ground state.", "Without a U, the gap in r²SCAN of a compound with moments on an open d shell can be several times too narrow."]}, "run_times": {"this_property": ["The learned potential PET-OMat, first guess at the structure, which DFT may not use (12 atoms): 11 s on 4 vCPUs (AMD EPYC).", "The learned potential PET-OMat, screening and relaxations of candidate slabs, 3 runs (at most 96 atoms): from 56 s (1 face) to 6.7 min (14 faces) on 16 vCPUs (AMD EPYC), summing to 9.2 min.", "r²SCAN relaxation in a fixed cell, 8 runs (spin-polarised, cell with vacuum): from 33 s (36 atoms, 9 k-points, 6 steps) to 11 min (144 atoms, 5 k-points, 12 steps) on 16 vCPUs (AMD EPYC), summing to 21 min.", "r²SCAN single point, 11 runs (spin-polarised): from 8 s (12 atoms, 210 k-points) to 3.8 min (144 atoms, 12 k-points, cell with vacuum) on 16 vCPUs (AMD EPYC), summing to 13 min.", "r²SCAN single point, 2 runs (spin-polarised): 13 s (12 atoms, 84 k-points) and 45 s (36 atoms, 4 k-points, cell with vacuum) on 4 vCPUs (AMD EPYC).", "r²SCAN single point (144 atoms, 33 k-points, spin-polarised, cell with vacuum): 13 min on 32 vCPUs (Intel Xeon).", "r²SCAN single point with band energies, 3 runs (spin-polarised, cell with vacuum): from 94 s (60 atoms, 12 k-points, bands at 20 k-points) to 9.0 min (144 atoms, 12 k-points, bands at 14 k-points) on 16 vCPUs (AMD EPYC), summing to 12 min.", "r²SCAN single point with band energies (12 atoms, 45 k-points, bands at 1 k-point, spin-polarised): 5 s on 4 vCPUs (AMD EPYC).", "HSE06 single point with band energies (12 atoms, 45 k-points, bands at 6 k-points, spin-polarised): 33 s on 16 vCPUs (AMD EPYC).", "HSE06 single point, 2 runs (36 atoms, spin-polarised, cell with vacuum): 24 min (4 k-points) and 41 min (12 k-points) on 16 vCPUs (AMD EPYC).", "HSE06 single point (96 atoms, 4 k-points, spin-polarised, cell with vacuum): 4.5 h on 32 vCPUs (Intel Xeon).", "r²SCAN single point, 2 runs (96 atoms, spin-polarised, cell with vacuum): 5.7 min (4 k-points) and 84 min (12 k-points) on 16 vCPUs (AMD EPYC).", "r²SCAN relaxation in a fixed cell (144 atoms, 14 k-points, spin-polarised, cell with vacuum, 6 steps): 1.9 h on 32 vCPUs (AMD EPYC).", "HSE06 single point, out of memory (96 atoms, 4 k-points, spin-polarised, cell with vacuum): 58 s on 16 vCPUs (AMD EPYC).", "Together these used 269 vCPU-hours.", "These runs were for 4 cuts of its faces together."]}}